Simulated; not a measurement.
{"series": "Capture at the levels of Mg_C–O_C in diamond", "what_changes": "the charge", "about": "These values are gathered from the members' own records, and the series may have further members that aren't given here. A pair of members is compared in the methods that have both. The methods disagree on it if two put it in opposite orders, each by more than any stated margin, and it's otherwise too close to tell if one is within that margin. Signs are counted likewise. A percentage is null where the mean size is within the margin. Agreement between methods doesn't show that they're right.", "quantities": [{"quantity": "the level above the valence band, in eV", "methods_and_checks": ["DFT, in supercells of 120 to 224 sites, with the screened hybrid HSE06, r²SCAN with 1/ε∞ of exact exchange (DD-r²SCAN), the middle-range hybrid HISS and plain r²SCAN. Each has its own band edges and its own curves, along the line between the two charges' minima. A small v is a vacancy. HSE06's levels passed their lab check, missing 55 measured ones, mostly in Si, Ge and GaN, by 0.13 eV on average (10% of the gap), while HISS's and r²SCAN's failed it. HSE06's differences within a host missed by 0.14 eV, nearly their own mean size, its only three in oxides were about 0.4 eV too shallow, and no gate oxide or silicon nitride was checked."], "members": [{"member": "(+2/+1)", "note": "Its own record has further notes. It's outside the gap in r²SCAN.", "HSE06": 0.42, "DD-r²SCAN": 0.39, "HISS": 0.57, "r²SCAN": -0.06}, {"member": "(+1/0)", "note": "Its own record has further notes.", "HSE06": 1.38, "DD-r²SCAN": 1.54, "HISS": 1.68, "r²SCAN": 0.95}, {"member": "(0/-1)", "note": "Its own record has further notes.", "HSE06": 2.17, "DD-r²SCAN": 2.29, "HISS": 2.43, "r²SCAN": 1.78}, {"member": "(-1/-2)", "note": "Its own record has further notes.", "HSE06": 3.95, "DD-r²SCAN": 4.14, "HISS": 4.43, "r²SCAN": 3.45}], "agreement": {"margin": 0.03, "all methods": {"on_each_member's_sign": {"agree": 3}, "on_each_pair's_order": {"agree": 6, "disagree": 0}}, "DD-r²SCAN against HSE06": {"on_each_member's_sign": {"agree": 4, "disagree": 0}, "on_each_pair's_order": {"agree": 6, "disagree": 0}, "mean_absolute_difference_as_percent_of_the_mean_size": 6.3, "mean_absolute_difference_in_changes_between_members_as_percent_of_their_mean_size": 6.2}, "HISS against HSE06": {"on_each_member's_sign": {"agree": 4, "disagree": 0}, "on_each_pair's_order": {"agree": 6, "disagree": 0}, "mean_difference": 0.297, "mean_absolute_difference_as_percent_of_the_mean_size": 15.0, "mean_absolute_difference_in_changes_between_members_as_percent_of_their_mean_size": 9.1}, "r²SCAN against HSE06": {"on_each_member's_sign": {"agree": 3}, "on_each_pair's_order": {"agree": 6, "disagree": 0}, "mean_difference": -0.45, "mean_absolute_difference_as_percent_of_the_mean_size": 22.7, "mean_absolute_difference_in_changes_between_members_as_percent_of_their_mean_size": 3.3}}}, {"quantity": "the mean of the two charges' relaxation energies, in eV", "methods_and_checks": ["DFT, in supercells of 120 to 224 sites, with the screened hybrid HSE06, r²SCAN with 1/ε∞ of exact exchange (DD-r²SCAN), the middle-range hybrid HISS and plain r²SCAN. Each has its own band edges and its own curves, along the line between the two charges' minima. A small v is a vacancy. These missed their lab check: 20 in HSE06, mostly in GaN, were too large by 0.17 eV on average (53% of their mean), as an offset and not a factor, though changes within a host were good to 28%."], "members": [{"member": "(+2/+1)", "note": "Its own record has further notes. r²SCAN's rests on an extended curve.", "HSE06": 1.13, "DD-r²SCAN": 1.17, "r²SCAN": 1.1}, {"member": "(+1/0)", "note": "Its own record has further notes. r²SCAN's rests on an extended curve.", "HSE06": 0.16, "DD-r²SCAN": 0.18, "HISS": 0.23, "r²SCAN": 0.13}, {"member": "(0/-1)", "note": "Its own record has further notes.", "HSE06": 0.2, "DD-r²SCAN": 0.21, "HISS": 0.24, "r²SCAN": 0.14}, {"member": "(-1/-2)", "note": "Its own record has further notes.", "HSE06": 0.52, "DD-r²SCAN": 0.55, "HISS": 0.6, "r²SCAN": 0.46}]}, {"quantity": "the classical barrier to capturing a hole, in eV, where the level is in the gap and the curves give one under 2.5", "methods_and_checks": ["DFT, in supercells of 120 to 224 sites, with the screened hybrid HSE06, r²SCAN with 1/ε∞ of exact exchange (DD-r²SCAN), the middle-range hybrid HISS and plain r²SCAN. Each has its own band edges and its own curves, along the line between the two charges' minima. A small v is a vacancy. These missed their lab check: half of 16 in HSE06 were 0.12 to 2.3 eV where the measured activation energy is under 0.09, so a high one doesn't show that the real capture is slow."], "members": [{"member": "(+2/+1)", "note": "Its own record has further notes.", "HISS": 0.08}, {"member": "(+1/0)", "note": "Its own record has further notes. HSE06's is over 2.5."}, {"member": "(0/-1)", "note": "Its own record has further notes. HSE06's is over 2.5."}, {"member": "(-1/-2)", "note": "Its own record has further notes. HSE06's is over 2.5."}]}]}